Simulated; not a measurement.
{"formula": "Ba4AsPI2", "space_group": "P2/m", "property": "effective masses", "method": {"name": "r²SCAN+rVV10 without spin–orbit coupling or phonons, as the bare bands' conductivity masses, averaged over each edge's carriers at 300 K", "program": "The DFT code and BoltzTraP2 26.3.1", "known_error": "We have no test on bands as narrow as its holes', whose masses depend strongly on the functional, and whose real carriers often hop as small polarons, while in our tests the electrons' masses of 12 semiconductors were 8% off HSE06's."}, "notes": ["A carrier's mass is the harmonic mean over directions.", "The distance to the next band is the least at one k-point, among the states within 0.1 eV of the edge.", "Spin–orbit coupling on its heavy atoms can change the masses markedly.", "Coordinates of k are in the reciprocal axes of the conventional cell.", "The remaining notes are on the crystal's structure and ground state.", "The gap in r²SCAN+rVV10 is typically 20 to 30% too narrow, by our tests."], "structure": {"cell": {"a": 8.261, "b": 4.769, "c": 8.686, "beta": 108.48}, "sites": [["Ba", "2m", 0.2691, 0, 0.7976], ["Ba", "2n", 0.2381, 0.5, 0.2039], ["As", "1a", 0, 0, 0], ["P", "1e", 0.5, 0.5, 0], ["I", "1f", 0, 0.5, 0.5], ["I", "1g", 0.5, 0, 0.5]], "relaxed_in": "r²SCAN+rVV10", "starting_structure": "a calculated one from the Alexandria database"}, "values": {"electron_mass_mₑ": 0.46, "electron_masses_by_direction_mₑ": {"at 11° from the normal to the ab plane": 0.47, "across that direction": 0.46}, "electron_density_of_states_mass_mₑ": 1.1, "effective_density_of_conduction_states_at_300_K_per_cm3": 2.8e+19, "conduction_bottom_at": "zone-boundary point k = (0.5, 0.5, −0.5)", "distance_to_the_next_conduction_band_eV": 0.0, "hole_mass_mₑ": 4.3, "hole_masses_by_direction_mₑ": {"along b": 2.4, "at 12° from the normal to the bc plane": 5.4, "at 12° from c": 9.5}, "hole_density_of_states_mass_mₑ": 5.3, "effective_density_of_valence_states_at_300_K_per_cm3": 3.1e+20, "valence_top_at": "Γ", "distance_to_the_next_valence_band_eV": 0.0}, "ground_state": {"method": "r²SCAN+rVV10", "program": "dft", "energy_above_hull_meV_per_atom": 1, "magnetic_order": "none"}, "notes_on_the_results": {"notes": ["The conduction band comes within 0.02 eV of its bottom at Γ too.", "Two bands meet at the conduction bottom, to within 5 meV."]}, "run_times": {"this_property": ["r²SCAN+rVV10 single point with band energies, 6 runs (8 atoms, 32 k-points): from 4 s (bands at 52 k-points) to 19 s (bands at 320 k-points) on 16 vCPUs, summing to 71 s.", "BoltzTraP2, band interpolation and Boltzmann transport (8 atoms, 8 bands, 812 irreducible k-points): 36 s on 4 vCPUs (AMD EPYC).", "Together these used 21 vCPU-minutes."]}}